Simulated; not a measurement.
{"formula": "CrNiP", "space_group": "Pnma", "property": "dilute substitutional solute", "of": {"solute": "Sb"}, "method": {"name": "r²SCAN supercell, relaxed in a fixed cell and corrected for its strain", "program": "dft", "known_error": "In pure non-magnetic metals, plain r²SCAN missed 22 measured heats of solution by 0.13 eV on average and up to 0.5, 32 changes of volume by 0.6 Å³ and up to 3.8, with transition metals' the worst, and 18 bindings with a vacancy by 0.07 eV and up to 0.2, and all three heats at saturation were 0.3 to 0.7 eV too high; no compound was checked; no magnet was checked in this functional."}, "notes": ["One atom of Sb took the place of one of P or Cr or Ni in a ferromagnetic supercell of 72 atoms that repeats every 9.7 Å, and the atoms were relaxed in the fixed cell. Each of three unlike sites was calculated.", "The remaining notes are on the crystal's structure and ground state.", "r²SCAN can give a metal moments that are too large, or that the real one lacks, and can choose the wrong order.", "r²SCAN's large moments on Cr made several metals' volumes over 5% too large in our tests."], "values": {"replaces": "P", "heat_of_solution_from_its_element_eV": 0.64, "chemical_potential_of_the_replaced_atom_for_that_heat_from_its_element_eV": -1.84, "heat_of_solution_at_saturation_eV": 1.15, "change_of_volume_Å3_per_solute_atom": 13.0}, "structure": {"cell": {"a": 5.942, "b": 3.519, "c": 6.795}, "sites": [["Cr", "4c", 0.0319, 0.25, 0.1711], ["Ni", "4c", 0.138, 0.25, 0.5629], ["P", "4c", 0.2581, 0.25, 0.8729]], "relaxed_in": "r²SCAN", "starting_structure": "a calculated one from the Materials Project"}, "ground_state": {"method": "r²SCAN", "program": "dft", "energy_above_hull_meV_per_atom": 0, "magnetic_order": "ferromagnetic"}, "notes_on_the_results": {"notes": ["Its heat of solution on P is 0.64 eV, counted from rhombohedral Sb (space group R-3m). That is for the growth of the host that favours the solute most, with a chemical potential, counted from the element at 0 K, of −1.84 eV for P, in equilibrium with elemental Cr and elemental Ni. The heat would be 3.46 eV on Cr and 5.47 eV on Ni, in the growth that favours each. So those differences needn't be site preferences. The Sb prefers the site of P to that of Cr by 3.69 eV where the host is grown poorest in P, and the site of P to that of Cr by 1.29 eV where it is poorest in Cr or Ni. At saturation the heat on P is 1.15 eV, with chemical potentials, counted from the elements at 0 K, of −0.29 eV for Sb and −1.62 eV for P, in equilibrium with elemental Cr and solid NiSb from the Materials Project. The higher the heat at saturation, the less dissolves.", "With the Sb on P, relaxing moves the nearest atoms: 4 Ni by 0.16 Å outwards on average; 5 Cr by 0.13 Å outwards on average. The Sb stays on the site, and as nearest neighbours has 4 Ni at 2.40 to 2.47 Å and 5 Cr at 2.57 to 2.67 Å. By the cell's stress and the host's bulk modulus, each atom of Sb would swell the crystal by 13.0 Å³, or 110% of a mean atom's volume. For the fixed cell's strain, 0.07 eV has been taken off its energy there. For a large misfit, larger cells changed the heats by up to 0.2 eV in our three tests, and may change them by more. The Sb has next to no moment. It changes the crystal's net moment by −0.07 μB.", "On Cr the Sb would change the volume by +15.0 Å³, and has 5 P at 2.62 to 2.74 Å, 6 Ni at 2.67 to 2.84 Å and 3 Cr at 2.87 to 3.13 Å. On Ni it would change the volume by +17.6 Å³, and has 4 P at 2.52 to 2.62 Å, 2 Ni at 2.65 Å and 6 Cr at 2.67 to 2.95 Å.", "No site between the atoms was calculated. Each cell was relaxed again after the Sb had been pushed 0.3 Å off its place, so that no symmetry could hold it. That gained no more than 0.02 eV. A lower form may still have been missed. Zero-point motion and the entropy of vibrations are left out."]}, "run_times": {"this_property": ["Choice of a supercell: 2 s on 16 vCPUs (AMD EPYC).", "r²SCAN single point, 6 runs (spin-polarised): from 85 s (12 atoms, 1,080 k-points) to 16 min (72 atoms, 180 k-points) on 16 vCPUs, summing to 45 min.", "r²SCAN relaxation in a fixed cell, 9 runs (72 atoms, 24 k-points, spin-polarised): from 2.5 min (5 steps) to 3.7 min (7 steps) on 16 vCPUs (AMD EPYC), summing to 28 min.", "Together these used 20 vCPU-hours.", "Its runs, timed or not, include those on the perfect crystal, but not any shared ones behind its elements' energies and its competing phases."]}}